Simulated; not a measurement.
{"formula": "IrHgIn3", "space_group": "Pm-3m", "property": "Bader charges", "method": {"name": "r²SCAN, with Bader's analysis of the density", "program": "our DFT code", "known_error": "In our tests on over 100 crystals, our DFT code's and VASP's mean charges of an element differed by 0.01 e in the median, and by about 0.3 e at most, in perchlorates, where our DFT code's match a calculation with all the electrons."}, "notes": ["A Bader charge is not an oxidation state: in a salt it's usually smaller, and in an alloy it also counts how the atoms share the space.", "Our own script averages the atoms' charges, and gives any maximum of the density on a bond between two like atoms of a non-metal or metalloid to those atoms.", "Electrons between the atoms, as in an electride, count as an atom's unless the density has a maximum there.", "The values leave out spin–orbit coupling."], "values": {"mean_charges_e": {"Ir": -1.41, "Hg": -0.24, "In": 0.55}, "mean_basin_volumes_Å3": {"Ir": 26.6, "Hg": 35.6, "In": 25.3}}, "structure": {"cell": {"a": 5.169}, "sites": [["Ir", "1a", 0, 0, 0], ["Hg", "1b", 0.5, 0.5, 0.5], ["In", "3d", 0.5, 0, 0]], "relaxed_in": "r²SCAN", "starting_structure": "a calculated one from the Open Quantum Materials Database"}, "ground_state": {"method": "r²SCAN", "program": "our DFT code", "energy_above_hull_meV_per_atom": 0, "magnetic_order": "none"}, "run_times": {"this_property": ["Our DFT code, r²SCAN single point with Bader charges (5 atoms, 686 k-points): 14 s on 4 vCPUs (Intel Xeon)."]}}